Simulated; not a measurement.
{"formula": "Sc8IrIn3", "space_group": "P6_3mc", "property": "relaxed structure and formation energy", "method": {"name": "r²SCAN", "program": "dft", "known_error": "On alloys and other crystals with few anions or none in our tests, it missed measured formation enthalpies by 0.05 eV per atom and volumes by 1.5% on average. Its competing phases and elements may have used any of our builds. Put on one zero, their energies agreed within 0.13 meV per atom in nine of ten, but about one magnetic run in fifty ended in another state."}, "notes": ["A learned potential took the relaxation's first steps, and DFT finished it. No distortion of lower symmetry was looked for, except any that an order of spins or orbitals brings, so the crystal may be unstable against one.", "The values with spin–orbit coupling rest on a further run, with no atom moved. All the others leave it out.", "The hull is built from a list of measured and predicted phases of these elements, in the same method. Most of those were relaxed by a learned potential and then loosely by DFT, which in a few left the potential's cell as it was.", "In our tests the cohesive energies of 22 transition metals missed by 0.4 eV per atom on average, and a compound carries its elements' errors in proportion.", "The states at the Fermi level are averaged over about 0.1 eV.", "A label such as Sc1 counts that element's sites, in the structure's order.", "The formation energy is relative to hcp Sc (ferromagnetic in r²SCAN, unlike the real metal; the moments lower that metal by about 40 meV per Sc atom), fcc Ir and tetragonal In.", "Our list of phases has no other structure of this formula, so none was compared."], "values": {"formation_energy_eV_per_atom": -0.593, "energy_above_hull_meV_per_atom": 0, "cohesive_energy_eV_per_atom": 4.47, "band_gap_eV": 0.0, "states_at_fermi_level_per_eV_per_atom": 0.21, "unenhanced_sommerfeld_coefficient_mJ_per_K2_per_mol_of_atoms": 0.49, "density_g_per_cm3": 5.52, "volume_Å3_per_atom": 22.45, "magnetic_order": "none", "formation_energy_with_spin_orbit_eV_per_atom": -0.595, "band_gap_with_spin_orbit_eV": 0.0, "states_at_fermi_level_with_spin_orbit_per_eV_per_atom": 0.22, "dimensions_of_bonding": 3, "is_polar": true, "nearest_neighbours_Å": {"Sc–Ir": 2.62, "Sc–In": 2.89}, "neighbours": {"Sc1": "6 In (3 at 3.19 and 3 at 3.23 Å) and 8 Sc (2 at 3.26, 3 at 3.34 and 3 at 3.49 Å)", "Sc2": "1 Ir at 2.62 Å, 3 In at 3.00 Å and 9 Sc (6 at 3.40 and 3 at 3.45 Å)", "Sc3": "1 Ir at 2.68 Å, 4 In (2 at 2.89, 1 at 3.07 and 1 at 3.46 Å) and 7 Sc at 3.11 to 3.49 Å [distorted anticuboctahedron]", "Sc4": "1 Ir at 2.74 Å, 4 In (2 at 3.10 and 2 at 3.52 Å) and 8 Sc (2 at 3.11, 2 at 3.35 and 4 at 3.40 Å)", "Ir": "7 Sc (1 at 2.62, 3 at 2.68 and 3 at 2.74 Å)", "In": "11 Sc at 2.89 to 3.52 Å"}, "lowest_mixture_of_other_formulas": [{"formula": "Sc2In", "space_group": "P6_3/mmc", "share_of_atoms": 0.708, "formation_energy_eV_per_atom": -0.477, "structure_is_from": "the Materials Project"}, {"formula": "Sc11Ir4", "space_group": "Fm-3m", "share_of_atoms": 0.208, "formation_energy_eV_per_atom": -0.746, "structure_is_from": "the Materials Project"}, {"formula": "Sc3Ir2In", "space_group": "P4/mmm", "share_of_atoms": 0.083, "formation_energy_eV_per_atom": -0.94, "structure_is_from": "Alexandria"}], "energy_above_that_mixture_meV_per_atom": -22}, "structure": {"cell": {"a": 9.773, "c": 6.515}, "sites": [["Sc", "2a", 0, 0, 0], ["Sc", "2b", "1/3", "2/3", 0.1138], ["Sc", "6c", 0.1769, 0.8231, 0.7744], ["Sc", "6c", 0.4713, 0.5287, 0.4923], ["Ir", "2b", "1/3", "2/3", 0.712], ["In", "6c", 0.1634, 0.8366, 0.2448]], "relaxed_in": "r²SCAN", "before_relaxation": {"source": "a guess, made by putting other elements into another crystal's structure, and relaxing or resizing it with learned potentials", "space_group": "P6_3mc", "cell": {"a": 9.803, "c": 6.49}, "sites": [["Sc", "2a", 0, 0, 0], ["Sc", "2b", "1/3", "2/3", 0.1108], ["Sc", "6c", 0.1772, 0.8228, 0.7697], ["Sc", "6c", 0.4725, 0.5275, 0.4861], ["Ir", "2b", "1/3", "2/3", 0.7051], ["In", "6c", 0.1639, 0.8361, 0.24]]}}, "notes_on_the_results": {"notes": ["The relaxed crystal is itself among the listed phases, one built by analogy with a form of Y₈CoIn₃.", "No lower state came from starting with parallel or opposed spins."]}, "run_times": {"relaxation_and_ground_state": ["The learned potential PET-MAD, first guess at the structure, which DFT may not use (24 atoms): 13 s on 4 vCPUs (AMD EPYC).", "r²SCAN single point, 2 runs (24 atoms): 40 s (96 k-points, light settings) and 62 s (36 k-points, spin-polarised) on 4 vCPUs (AMD EPYC).", "r²SCAN single point, 7 runs: from 21 s (24 atoms, 200 k-points) to 1.9 min (48 atoms, 48 k-points, spin-polarised, light settings) on 16 vCPUs (AMD EPYC), summing to 4.8 min.", "r²SCAN relaxation (24 atoms, 96 k-points, 5 steps): 28 s on 16 vCPUs (AMD EPYC).", "r²SCAN single point with band energies, 3 runs (24 atoms, 96 k-points): from 19 s (bands at 12 k-points) to 1.9 min (bands at 166 k-points) on 16 vCPUs (AMD EPYC), summing to 2.9 min.", "r²SCAN single point with density of states (24 atoms, 45 k-points, 360-point k-mesh for the density of states): 23 s on 16 vCPUs (AMD EPYC).", "r²SCAN+SOC single point with density of states (24 atoms, 45 k-points, 360-point k-mesh for the density of states): 76 s on 16 vCPUs (AMD EPYC).", "Together these used 2.8 vCPU-hours."]}}